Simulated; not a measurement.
{"formula": "BiSnSbO6", "space_group": "P-31c", "property": "point defect", "of": {"defect": "Si on Sb's site"}, "method": {"name": "HSE06 supercell at one k-point, with the atoms held where r²SCAN left them after a search in PBEsol, and corrected for its size", "program": "VASP 6.6.1, with our DFT code for the band gap and the permittivities, and pydefect 0.10.1 for the correction", "known_error": "Only two deep acceptors' levels were checked, which were 0.06 and 0.13 eV deeper than measured; it binds localised holes less deeply than our study in r²SCAN, by up to 2 eV in the widest gaps."}, "notes": ["Charges from +1 to −1 were calculated, in a supercell of 72 atoms whose images lie 9.9 Å apart. There, at one mean-value k-point, away from Γ, VASP relaxed eleven defect structures with PBEsol, and then, with r²SCAN, the best at each charge that the defect held. A relaxation stops, often at its first step in the second functional, once it is predicted to gain under 4 meV more in the first or 8 meV in the second, and that gain is counted. One that runs out of steps may have up to 50 meV left. The size correction (after Kumagai and Oba) uses a static permittivity of 23 to 24 by axis.", "Only the nearest neighbours are listed, so longer bonds may be left out.", "In such a compound of Bi, HSE06's gap may be too wide as well as too narrow, and the levels' depths err with it.", "The remaining notes are on the crystal's structure and ground state.", "With spin–orbit coupling a gap in r²SCAN is usually too narrow, so it needn't be nearer the real one than the gap without."], "caution": "Some of these results are doubtful; see the notes after them.", "structure": {"cell": {"a": 5.359, "c": 9.925}, "sites": [["Bi", "2b", 0, 0, 0], ["Sn", "2c", "1/3", "2/3", 0.25], ["Sb", "2d", "2/3", "1/3", 0.25], ["O", "12i", 0.0104, 0.3699, 0.6395]], "relaxed_in": "r²SCAN", "starting_structure": "a calculated one from the Alexandria database"}, "values": {"host_band_gap_eV": 3.44, "stable_charges": [0, -1], "further_charges_may_be_stable": true, "transition_levels": [{"charges": "0/-1", "above_valence_band_eV": null, "below_conduction_band_eV": null}]}, "ground_state": {"method": "r²SCAN", "program": "our DFT code", "energy_above_hull_meV_per_atom": 29, "magnetic_order": "none"}, "notes_on_the_results": {"notes": ["VASP then ran HSE06 on two of the defect's structures and on the perfect cell, with the atoms held. Those are the states that were stable in r²SCAN or might become so, and the hybrid hasn't tested any other charge. The valence-band top is the perfect cell's highest level, moved by r²SCAN's step from its k-point to the true top, and the gap of 3.4 eV is HSE06's by our DFT code. These values leave out spin–orbit coupling, which narrows the ground state's gap by 0.38 eV.", "As the Fermi level rises through the gap, the defect's charge goes from 0 to −1. (0/−1) isn't settled: at a charge of 0, the study in r²SCAN, with self-interaction taken out, traps its hole, and the hybrid binds it less than that study does, and by under 0.6 eV if at all, on a structure from that study. It isn't known whether the defect can turn positive.", "Counting from the valence-band top, the study from r²SCAN's energies, in the same gap, has (0/−1) at 0.60 eV. That study's energy at a charge of 0 isn't plain r²SCAN's, whose self-interaction tends to spread a carrier. The trapped hole's energy is taken from its orbital, as calculated in the same structure without that carrier.", "At a charge of −1, it has 6 O at 1.82 Å, where Sb had 6 O at 1.99 Å.", "With self-interaction taken out, the study in r²SCAN traps a hole 0.60 eV from the valence-band top, at a charge of 0. Methods can differ by half an eV or more on such a carrier, even on one structure.", "These further numbers aren't settled. A state at a charge of 0 isn't counted, since a carrier is bound less than in r²SCAN with its self-interaction taken out. If it is counted, then by HSE06's own states, at 0 and −1, (0/−1) lies 0.14 eV above the valence-band top.", "No starting structure put a second hole into the first one's distortion, so a state with two may lie lower than any here, which would deepen its level or add one.", "The remaining notes are on the crystal's structure and ground state.", "Without spin–orbit coupling, a wide gap in r²SCAN of an oxide of Bi is typically within about 10% of the measured edge of absorption."]}, "run_times": {"this_property": ["Our DFT code, r²SCAN single point (18 atoms, 48 k-points): 13 s on 4 vCPUs (AMD EPYC).", "Our DFT code, HSE06 single point (18 atoms, 48 k-points): 42 s on 16 vCPUs (AMD EPYC).", "Our DFT code, r²SCAN single point with band energies (18 atoms, 75 k-points, bands at 4 k-points): 10 s on 4 vCPUs (AMD EPYC).", "Our DFT code, r²SCAN DFPT Γ-point phonons, permittivity and Born charges with their ground state (18 atoms, 48 k-points, further k-points of its own for the field's response): 47 s on 16 vCPUs (AMD EPYC).", "pydefect, finite-size charge corrections, 16 runs: 2 to 4 s each on 4 vCPUs, summing to 38 s.", "Its runs, timed or not, include those on the perfect crystal, and the semilocal search for the defect's structures."]}}